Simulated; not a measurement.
{"formula": "RbZnAuSe2", "space_group": "Cmme", "property": "refractive index and optical absorption", "method": {"name": "r²SCAN+rVV10 by independent particles, moved to HSE06's gap, without excitons, local fields, phonons or spin–orbit coupling", "program": "dft", "known_error": "In our tests on 54 crystals with direct gaps over 1.2 eV, it missed the refractive index measured below the gap by 3% on average, while Abbe numbers were about a quarter too high, and absorption near the edge was often only half the measured."}, "notes": ["If p, d or f levels of Au form a band edge, spin–orbit coupling mixes them, which can brighten a weak or forbidden transition, though not one that parity forbids, and can shrink the spread between polarisations.", "The onsets share the error of HSE06's gap. In our tests on 150 semiconductors to which it gave 1 to 4 eV, HSE06 missed the measured gap by 0.3 eV on average, and was up to about 1 eV too narrow in ionic ones.", "The remaining notes are on the crystal's structure and ground state.", "The gap in r²SCAN+rVV10 is typically 20 to 30% too narrow, by our tests."], "caution": "Some of these results are doubtful; see the notes after them.", "values": {"refractive_index_at_long_wavelengths": 2.4, "electronic_permittivity": 5.76, "refractive_index_at_589_nm": 2.58, "refractive_index_at_589_nm_by_polarisation": {"along a": 2.69, "along b": 2.42, "along c": 2.62}, "birefringence_at_long_wavelengths": 0.168, "birefringence_at_589_nm": 0.273, "abbe_number": null, "onset_of_direct_absorption_at_1_per_μm_eV": 2.8, "onset_above_band_gap_eV": 0.38, "onset_of_direct_absorption_at_10_per_μm_eV": 3.14, "direct_absorption_at_589_nm_per_μm": 0, "efficiency_of_an_ideal_solar_cell_0.5_μm_thick_by_direct_absorption_percent": 7.1}, "structure": {"cell": {"a": 6.135, "b": 13.395, "c": 6.544}, "sites": [["Rb", "4g", 0, 0.25, 0.2673], ["Zn", "4a", 0.25, 0, 0], ["Au", "4d", 0, 0, 0.5], ["Se", "8m", 0, 0.1084, 0.7991]], "relaxed_in": "r²SCAN+rVV10", "starting_structure": "a calculated one, made by putting other elements into a structure from the Materials Project or the Crystallography Open Database and relaxing it with the learned potential PET-OMat"}, "ground_state": {"method": "r²SCAN+rVV10", "program": "dft", "energy_above_hull_meV_per_atom": 9, "magnetic_order": "none"}, "notes_on_the_results": {"notes": ["Every transition is moved up by 0.53 eV, which makes the least direct gap 2.43 eV, as in HSE06. That is also its band gap.", "The transition across r²SCAN+rVV10's least direct gap, at Γ, is forbidden or nearly so: its Kane energy 2|p|²/m is under 0.01 eV. The first transition at that point whose mean Kane energy is 1 eV or more lies 0.48 eV higher.", "Direct absorption that is under 1 per μm, but can still matter in a thick piece, begins at the least direct gap of 2.43 eV.", "Some polarisation reaches 1 per μm at 2.73 eV, and at 2.96 eV all of them do, a spread of 0.23 eV. By axis, it is first reached at 2.81 eV along a, 2.96 eV along b and 2.73 eV along c.", "Up to 9 eV, the mean ε₂, smoothed by 0.1 eV, has a peak of 9.2 at 6.0 eV.", "The mean index rises by 0.1897 from 656 to 486 nm, for an Abbe number of 8.3, which doesn't count, since the crystal absorbs at or near those wavelengths.", "Sunlight (AM1.5G) offers 7.2 mA/cm² above the band gap of 2.43 eV, of which a film 500 nm thick on a mirror, with no reflection at its front, absorbs 3.6. With only the radiative loss of a perfect absorber with that gap, a film's efficiency would be 7.1%.", "Spin–orbit coupling, which is left out, narrows the least direct gap by 0.08 eV, and may move the onsets by as much."]}, "run_times": {"this_property": ["HSE06 single point with band energies (10 atoms, 36 k-points, bands at 3 k-points): 10 s on 16 vCPUs (AMD EPYC).", "r²SCAN+rVV10 single point with independent-particle optics (10 atoms, 96 k-points, 48-point k-mesh for the optics, 121 bands, k·p interpolation between the k-points): 73 s on 4 vCPUs (Intel Xeon).", "r²SCAN+rVV10 single point with independent-particle optics (10 atoms, 96 k-points, 1 k-point for the optics, 19 empty bands): 42 s on 4 vCPUs (Intel Xeon).", "Together these used 10 vCPU-minutes."]}}